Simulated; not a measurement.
{"formula": "Tm5Sb3", "space_group": "Pnma", "property": "plasma frequency and Fermi velocity", "method": {"name": "r²SCAN+rVV10", "program": "Our DFT code and BoltzTraP2 26.3.1", "known_error": "In our tests on 28 metals, its plasma frequencies missed the measured ones by 13% in the median and were mostly too high, most of all in the magnets Fe and FeSn, at 1.7 and 2.6 times the measured."}, "notes": ["BoltzTraP2 interpolated the bands from 768 irreducible k-points. The sums over the Fermi surface are at 300 K, without spin–orbit coupling. The plasma frequency is Drude's, unscreened. All electrons are taken to have one mean free path λ, which isn't calculated. Correlations that make electrons heavier are left out.", "The remaining notes are on the crystal's structure and ground state.", "Tm is calculated as trivalent, with its 4f electrons held in the core, so their moment and levels are left out. Its PAW file is pslibrary's, regenerated with an added f projector that was set by agreement with VASP.", "The ground state's values with spin–orbit coupling are our DFT code's without it, plus the changes that VASP finds in r²SCAN, since our DFT code can't add it with our PAW files that hold 4f electrons in the core."], "values": {"plasma_frequency_eV": 1.44, "rms_fermi_velocity_1e5_m_per_s": 1.83, "resistivity_times_mean_free_path_1e-16_ohm_m2": 47.1, "lowest_plasma_frequency_eV": 1.34, "highest_plasma_frequency_eV": 1.48, "resistivity_times_mean_free_path_along_best_axis_1e-16_ohm_m2": 41.9, "resistivity_times_mean_free_path_along_worst_axis_1e-16_ohm_m2": 55.4}, "structure": {"cell": {"a": 11.601, "b": 9.085, "c": 7.969}, "sites": [["Tm", "4c", 0.0048, 0.25, 0.0239], ["Tm", "4c", 0.2276, 0.25, 0.3271], ["Tm", "4c", 0.2911, 0.25, 0.8428], ["Tm", "8d", 0.0661, 0.0597, 0.6909], ["Sb", "4c", 0.4754, 0.25, 0.0967], ["Sb", "8d", 0.1745, 0.5088, 0.0631]], "relaxed_in": "r²SCAN+rVV10", "starting_structure": "a measured one from the Crystallography Open Database"}, "ground_state": {"method": "r²SCAN+rVV10", "program": "our DFT code", "energy_above_hull_meV_per_atom": 0, "magnetic_order_without_4f_moments": "none"}, "notes_on_the_results": {"notes": ["The plasma frequency is 1.48 eV along b, 1.48 along a and 1.34 along c, with a root mean square of 1.44. On their own k-mesh, these sums have 0.62 states per eV and atom at the Fermi level.", "The resistivity times λ is 41.9 × 10⁻¹⁶ Ω m² along a, 46.0 along b and 55.4 along c, with a harmonic mean of 47.1."]}, "run_times": {"this_property": ["Our DFT code, r²SCAN+rVV10 single point with band energies, 9 runs (32 atoms, 72 k-points): from 32 s (bands at 26 k-points) to 4.3 min (bands at 320 k-points) on 16 vCPUs, summing to 18 min.", "BoltzTraP2, band interpolation and Boltzmann transport, 5 runs (32 atoms, 14 bands): from 2 s (128 irreducible k-points) to 7 s (768 irreducible k-points) on 4 vCPUs, summing to 19 s.", "Together these used 4.9 vCPU-hours."]}}